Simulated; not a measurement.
{"formula": "Cs2SrNb2O7", "space_group": "C2/m", "property": "relaxed structure and formation energy", "method": {"name": "r²SCAN", "program": "dft", "known_error": "On oxides and halides in our tests, it missed measured formation enthalpies by 0.07 eV per atom and volumes by 1% on average. Its competing phases and elements may have used any of our builds. Put on one zero, their energies agreed within 0.13 meV per atom in nine of ten, but about one magnetic run in fifty ended in another state."}, "notes": ["The hull is built from a list of measured and predicted phases of these elements, in the same method. Most of those were relaxed by a learned potential and then loosely by DFT, which in a few left the potential's cell as it was.", "In our tests the cohesive energies of 22 transition metals missed by 0.4 eV per atom on average, and a compound carries its elements' errors in proportion.", "A label such as O1 counts that element's sites, in the structure's order.", "The formation energy is relative to bcc Cs, fcc Sr (ferromagnetic in r²SCAN, unlike the real metal; the moments lower that metal by about 8 meV per Sr atom), bcc Nb and O₂ molecules.", "Our list of phases has no other structure of this formula, so none was compared.", "The gap in r²SCAN is typically 20 to 30% too narrow, by our tests."], "values": {"formation_energy_eV_per_atom": -2.838, "energy_above_hull_meV_per_atom": 0, "cohesive_energy_eV_per_atom": 5.83, "band_gap_eV": 2.16, "gap_is_direct": false, "least_direct_gap_eV": 2.75, "density_g_per_cm3": 5.54, "volume_Å3_per_atom": 16.28, "magnetic_order": "none", "dimensions_of_bonding": 3, "is_polar": false, "nearest_neighbours_Å": {"Nb–O": 1.85, "Sr–O": 2.76, "Cs–O": 2.9}, "neighbours": {"Cs": "9 O (4 at 2.90 to 2.95 and 5 at 3.32 to 3.50 Å)", "Sr": "12 O (4 at 2.76, 4 at 2.78 and 4 at 2.86 Å) [SrO₁₂ cuboctahedron]", "Nb": "6 O at 1.85 to 2.09 Å [NbO₆ octahedron, uneven bonds, angles 84 to 97°]", "O1": "2 Nb at 2.08 Å (180° apart) and 4 Sr at 2.86 Å", "O2": "1 Nb at 1.85 Å and 5 Cs (4 at 2.90 to 2.95 and 1 at 3.50 Å)", "O3": "2 Nb at 1.97 and 2.09 Å (169° apart), 2 Sr at 2.76 and 2.78 Å and 2 Cs at 3.32 and 3.36 Å"}, "shortest_distances_of_other_pairs_Å": {"Sr–Nb": 3.47, "Cs–Nb": 3.75}, "lowest_mixture_of_other_formulas": [{"formula": "CsSr2Nb3O10", "space_group": "P4/mmm", "share_of_atoms": 0.667, "formation_energy_eV_per_atom": -3.068, "structure_is_from": "the Materials Project"}, {"formula": "Cs3NbO4", "space_group": "Pnma", "share_of_atoms": 0.333, "formation_energy_eV_per_atom": -2.375, "structure_is_from": "Alexandria"}], "energy_above_that_mixture_meV_per_atom": -1}, "structure": {"cell": {"a": 5.715, "b": 5.71, "c": 12.297, "beta": 103.19}, "sites": [["Cs", "4i", 0.1918, 0, 0.3804], ["Sr", "2a", 0, 0, 0], ["Nb", "4i", 0.4019, 0, 0.8266], ["O", "2b", 0, 0.5, 0], ["O", "4i", 0.3389, 0, 0.6725], ["O", "8j", 0.1748, 0.2503, 0.8417]], "relaxed_in": "r²SCAN", "before_relaxation": {"source": "a calculated one from the Alexandria database", "space_group": "C2/m", "cell": {"a": 5.806, "b": 5.796, "c": 12.508, "beta": 102.99}, "sites": [["Cs", "4i", 0.1905, 0, 0.3762], ["Sr", "2a", 0, 0, 0], ["Nb", "4i", 0.3978, 0, 0.8276], ["O", "2b", 0, 0.5, 0], ["O", "4i", 0.3408, 0, 0.6735], ["O", "8j", 0.1764, 0.2505, 0.8427]]}}, "notes_on_the_results": {"notes": ["DFT reaches this structure both by itself and after a learned potential has taken the relaxation's first steps. No distortion of lower symmetry was looked for, except any that an order of spins or orbitals brings, so the crystal may be unstable against one.", "Through its 12 O, Sr shares faces with 4 Sr and 8 Nb, and corners with 4 Sr. Through its 6 O, Nb shares faces with 4 Sr, and corners with 5 Nb (Nb–O–Nb 169 to 180°). That count leaves out Cs.", "The strongest bonds, judged by their lengths, form a three-dimensional network, which would be layers without the Cs–O bonds of 3.50 Å or more.", "The relaxed crystal is itself among the listed phases, one from Alexandria.", "No moments survive from a start with parallel spins.", "The band gap is indirect, from the zone-boundary point k = (0, 1, 0) to Γ. The least direct gap lies at Γ. Here k is in the reciprocal axes of the conventional cell."]}, "run_times": {"relaxation_and_ground_state": ["The learned potential PET-MAD, first guess at the structure, which DFT may not use (12 atoms): 14 s on 4 vCPUs (AMD EPYC).", "r²SCAN single point, 2 runs (12 atoms, 48 k-points, spin-polarised): 28 s each on 4 vCPUs (Intel Xeon).", "r²SCAN relaxation, 2 runs (12 atoms): 9 s (36 k-points, 7 steps) and 24 s (48 k-points, 8 steps) on 4 vCPUs (Intel Xeon).", "r²SCAN relaxation (12 atoms, 192 k-points, 2 steps): 8 s on 16 vCPUs (Intel Xeon).", "r²SCAN single point with band energies (12 atoms, 48 k-points, bands at 106 k-points): 11 s on 16 vCPUs (Intel Xeon).", "r²SCAN single point with band energies (12 atoms, 48 k-points, bands at 11 k-points): 12 s on 4 vCPUs (Intel Xeon).", "Together these used 13 vCPU-minutes."]}}